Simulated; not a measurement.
{"formula": "Ni3Sn2S2", "space_group": "R-3m", "property": "relaxed structure and formation energy", "method": {"name": "r²SCAN", "program": "dft", "known_error": "On compounds other than oxides and halides in our tests, it missed measured formation enthalpies by 0.06 eV per atom and volumes by 1.6% on average. Its competing phases and elements may have used any of our builds. Put on one zero, their energies agreed within 0.13 meV per atom in nine of ten, but about one magnetic run in fifty ended in another state."}, "notes": ["A learned potential took the relaxation's first steps, and DFT finished it. No distortion of lower symmetry was looked for, except any that an order of spins or orbitals brings, so the crystal may be unstable against one.", "The values with spin–orbit coupling rest on a further run, with no atom moved. All the others leave it out.", "The hull is built from a list of measured and predicted phases of these elements, in the same method. Most of those were relaxed by a learned potential and then loosely by DFT, which in a few left the potential's cell as it was.", "In our tests the cohesive energies of 22 transition metals missed by 0.4 eV per atom on average, and a compound carries its elements' errors in proportion.", "The states at the Fermi level are averaged over about 0.1 eV.", "A label such as Sn1 counts that element's sites, in the structure's order.", "Our list of phases has no other structure of this formula, so none was compared."], "structure": {"cell": {"a": 5.503, "c": 13.048}, "sites": [["Ni", "9d", 0.5, 0, 0.5], ["Sn", "3a", 0, 0, 0], ["Sn", "3b", 0, 0, 0.5], ["S", "6c", 0, 0, 0.2794]], "relaxed_in": "r²SCAN", "before_relaxation": {"source": "a measured one from the Crystallography Open Database", "space_group": "R-3m", "cell": {"a": 5.464, "c": 13.196}, "sites": [["Ni", "9d", 0.5, 0, 0.5], ["Sn", "3a", 0, 0, 0], ["Sn", "3b", 0, 0, 0.5], ["S", "6c", 0, 0, 0.2822]]}}, "values": {"formation_energy_eV_per_atom": -0.386, "energy_above_hull_meV_per_atom": 1, "cohesive_energy_eV_per_atom": 4.16, "band_gap_eV": 0.0, "states_at_fermi_level_per_eV_per_atom": 0.4, "unenhanced_sommerfeld_coefficient_mJ_per_K2_per_mol_of_atoms": 0.95, "density_g_per_cm3": 6.95, "volume_Å3_per_atom": 16.3, "magnetic_order": "none", "formation_energy_with_spin_orbit_eV_per_atom": -0.383, "band_gap_with_spin_orbit_eV": 0.0, "states_at_fermi_level_with_spin_orbit_per_eV_per_atom": 0.4, "dimensions_of_bonding": 3, "is_polar": false, "nearest_neighbours_Å": {"Ni–S": 2.17, "Ni–Sn": 2.69}, "neighbours": {"Ni": "2 S at 2.17 Å (180° apart), 4 Sn (2 at 2.69 and 2 at 2.75 Å) and 4 Ni at 2.75 Å", "Sn1": "6 Ni at 2.69 Å and 6 S at 3.25 Å [2 more S at 3.65 Å]", "Sn2": "6 Ni at 2.75 Å and 2 S at 2.88 Å", "S": "3 Ni at 2.17 Å and 4 Sn (1 at 2.88 and 3 at 3.25 Å)"}, "shortest_distances_of_other_pairs_Å": {"Sn–Sn": 3.85}, "lowest_mixture_of_other_formulas": [{"formula": "NiSnS", "space_group": "P2_13", "share_of_atoms": 0.605, "formation_energy_eV_per_atom": -0.421, "structure_is_by_analogy": true}, {"formula": "Ni3S2", "space_group": "R32", "share_of_atoms": 0.21, "formation_energy_eV_per_atom": -0.432, "structure_is_from": "the Materials Project"}, {"formula": "Ni6Sn5", "space_group": "C2/c", "share_of_atoms": 0.185, "formation_energy_eV_per_atom": -0.226, "structure_is_from": "our own calculations"}], "energy_above_that_mixture_meV_per_atom": 1}, "measured": ["Measured at an unlisted temperature: a = 5.464 Å and c = 13.196 Å (Neues Jahrbuch für Mineralogie. Monatshefte, page 256, 1978; COD 1539799). The relaxed volume is 0.3% larger. In the measured cell, the relaxed fractional coordinates put every atom within 0.04 Å of its measured place.", "Measurements find no magnetic order, by magnetic susceptibility (quoted by Aziz et al., arXiv:1609.08085, 2016).", "The measured resistivity is 40 μΩ cm, at 300 K, by electrical transport measurement, on a hot-pressed polycrystal (Mangelis et al., Journal of Solid State Chemistry, 2017).", "Measured: density 6.97 g/cm³ (rhombohedral, calculated from X-ray cell).", "Measured: volume 16.25 Å³/atom (diffraction).", "Measured: volume 16.19 Å³/atom (diffraction)."], "notes_on_the_results": {"notes": ["Through its 6 S, Sn1 shares edges with 6 Sn, and corners with 6 Sn (Sn–S–Sn 78°). Through its 2 S, Sn2 shares corners with 6 Sn (Sn–S–Sn 78°). That count leaves out Ni.", "The formation energy is relative to ferromagnetic fcc Ni, grey Sn and orthorhombic S₈.", "The relaxed crystal is itself among the listed phases, one from the Materials Project, and the Materials Project or the COD lists a sample in its space group.", "No lower state came from starting with parallel or opposed spins."]}, "run_times": {"relaxation_and_ground_state": ["r²SCAN single point, 12 runs: from 5 s (7 atoms, 400 k-points, light settings) to 34 s (14 atoms, 216 k-points, spin-polarised, light settings) on 4 vCPUs, summing to 2.5 min.", "r²SCAN single point (14 atoms, 200 k-points, spin-polarised, light settings): 16 s on 16 vCPUs (Intel Xeon 6975P-C).", "r²SCAN relaxation (7 atoms, 7×7×7 k-mesh, 5 steps): 17 s on 4 vCPUs (Intel Xeon Platinum 8124M).", "r²SCAN single point with band energies (7 atoms, 432 k-points, bands at 189 k-points): 15 s on 4 vCPUs (Intel Xeon 6975P-C).", "r²SCAN single point with density of states (7 atoms, 243 k-points, 1,944-point k-mesh for the density of states): 8 s on 4 vCPUs (AMD EPYC).", "r²SCAN+SOC single point with density of states (7 atoms, 243 k-points, 1,944-point k-mesh for the density of states): 50 s on 4 vCPUs (Intel Xeon 6975P-C).", "Together these used 20 vCPU-minutes."]}}